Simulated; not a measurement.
{"title": "A matched pair for the selective deposition of Si₃N₄: SiH₂I₂, with aniline as the inhibitor, on Cu(111) and on SiOCH", "precursor": "SiH₂I₂ [diiodosilane]", "inhibitor": "aniline", "co-reactant": "NH₃ [ammonia]", "series": ["Selective deposition: each precursor, after aniline, on two surfaces. The first is bare Cu(111), and the second is methylated amorphous SiO₂ (a model of SiOCH), with 2.8 Si–CH₃ and 1.4 OH per nm²"], "method": "Plane-wave PAW DFT, on periodic slabs. Learned potentials quenched any glass and proposed the poses and paths, and r²SCAN+rVV10 refined the lowest, so it gives the structures, bond lengths and charges. The other functionals' energies are single points on those structures, with hybrids only where the slab has a gap. A lower pose or path may exist, and only a few sorts of first reaction were searched. On a layer those were up to three sorts at what is left of the surface, and one attack on the inhibitor.", "known_errors": "Such calculations failed our test of whether they predict a measured selectivity. A kinetic rule, which we fixed beforehand, turned their energies into a call of growth on one surface, on the other, or with no selectivity. It was right for 22 of 50 published cases (44%), where always saying “no selectivity” is right for 25. Of the 25 selective cases it got 6 and had 3 backwards, and it called 9 of the other 25 selective. Where all the functionals agreed it was right for 19 of 38. On 24 further cases it got 11, as does that same guess. This tests the slabs, the energies and that rule together, and says nothing of any one energy's accuracy. The simpler comparisons of rates that are given here weren't tested themselves, and neither they nor the methods' agreement should be read as a forecast of whether or where a film grows. Each surface is one small, ideal patch, which is taken to stay as it is. A rate is that of the most reactive site that was found, however scarce, so a face with few such sites can seem as reactive as one with many. Steps, grain boundaries, dirt, later reactions, the precursor's decomposition in the gas and the growth of nuclei are left out, so a ratio of first steps' rates isn't a film's selectivity. This method's transition states missed our check against measurements: r²SCAN+rVV10 put 18 of 19, mostly of small molecules on silicon and metals, lower against the gas than experiments do, and was off by 0.38 eV on average (76% of their mean size, or 3.7 decades in a rate at 250 °C), and rev-vdW-DF2 by 0.30 eV (59%). A second check judged r²SCAN+rVV10's mean errors by pass marks that we fixed beforehand. Its measurements are mostly of small molecules, and its desorptions mostly of weakly bound ones, near 200 K. The 55 free-energy barriers to desorption from metals were 22% off, mostly too high, which passes, but is no better than guessing one value for all (rev-vdW-DF2 was 30% off, mostly too low, and misses). Without Au and Ag r²SCAN+rVV10's error is 32%, which would miss. The 31 on bare oxides and graphite were 18% off, which passes (rev-vdW-DF2 was 29% off, and misses). The 20 prefactors of desorption were 1.5 decades off, mostly too high, which only just passes, but is no better than guessing one value for all. The 16 free-energy barriers to a first reaction on metals were 26% off, mostly too low, which misses (rev-vdW-DF2 was 26% off, mostly too low, and misses). The 14 free-energy barriers to a layer's decomposition on metals were 51% off, mostly too high, which misses, and is no better than guessing one value for all (rev-vdW-DF2 was 50% off, and misses). The worst was four times too high, in a perfect layer that left its fragments no free site, and 3 more layers gave no value. The 10 chances that a precursor reacts at a collision were 4.2 decades off, too high in 8, which misses, and is no better than guessing one value for all (rev-vdW-DF2 was 4.0 decades off, too high in 8, and misses). About half of those references are our estimates from the dose that saturates a face, whereas the calculation is for its best site. The 12 chances that H₂ or CH₄ reacts at a collision with a metal were 1.6 decades off, too high in 12, which passes (rev-vdW-DF2 was 1.0 decades off, too high in 10, and passes). The 43 full layers' densities were 27% off, which misses. On metals the outcome was right for 42 of 43 molecules that react on heating, and 18 of 27 that leave whole, which misses. Another 5 of its slowest cases hadn't ended. No rate was checked for a precursor of Mo, Ru or Hf, on a native oxide, or for any precursor on a layer. The SiOCH slab may not be in its lowest form. ", "definitions": "Energies are electronic ones, in eV, with no zero-point term. A binding energy, a top and a reaction energy count from the surface and the molecule apart, and are negative where they lie lower. A reaction's top is its highest saddle, or what stands in for one, and its products may lie higher still. Its barrier is that top above the whole molecule's bound state, as it's given. No barrier was searched between that state and the gas or a path's start, so the desorption barrier is taken as the binding's size. A reaction's values are those of the site where its path was followed, and its product may lie lower at another. A table of the fastest reaction's rates takes each method's own fastest at each temperature. But on a layer each reaction's way in from the gas was followed too, and gives the top where it's the harder step. A layer's loss counts from the intact layer, with any co-reactant apart. It's that of one of the better-held molecules, so a weaker one may go sooner, and the last ones later. A method that has no value for it is given r²SCAN+rVV10's in the fates. Those and the uptakes are a freshly dosed layer's, before any co-reactant. A star marks what is bound to the surface, and ·H a molecule or ligand that has taken up a hydrogen.", "rates": {"about": "Rates are by transition-state theory, from each named method's energies on r²SCAN+rVV10's structures, with a value for each temperature. The spread is the range of the methods' logarithms. rev-vdW-DF2 and optB88-vdW are close kin, so their agreement shows little. Gases are ideal, with their translation, rigid rotation, symmetry number and spin. Calculated vibrations are r²SCAN+rVV10's harmonic ones, of the whole molecule and of the surface's light atoms that it engages. A small imaginary one counts as real, and any under 50 cm⁻¹ is raised to that. Vibrations from the clean face are r²SCAN+rVV10's harmonic ones for the same sort of state without the inhibitor, so they leave out any entropy that crowding takes. Estimated vibrations come from a rule of ours, which turns a gas's rigid motions into soft vibrations and is fitted to calculated ones, so their prefactors are only typical ones. On 919 calculated states, most of them outside that fit, it misses the free energy's thermal part by 12% on average (about 13-fold in a rate at 280 °C), and by far more with bulky ligands, so it's shifted to match a like calculated state where there is one. Every site is taken to cover 0.2 nm², to match the calculated one, to ignore its neighbours and to trap each molecule that strikes it while it's empty. Desorption follows from that by detailed balance. “At once” marks a constant over kT/h, about 10¹³ s⁻¹, where this theory fails and no spread is given. A reaction's rate is how fast an unreacted site is converted for good, if that were its only reaction. A product can fall back until its by-product leaves, or until a further step uses it up, which is assumed to take a second. Only the time that a site spends unreacted is counted, so a rate can exceed that step's. A reaction with no barrier, whose product lies below the bound molecule, is taken straight from the gas, with no wait as that molecule, so its rate is an upper limit. A layer's group that leaves as a molecule counts as lost only once it's in the gas. An H atom that splits off an arriving molecule on a metal is assumed not to return. The rate includes the wait for a molecule, so it can't exceed the collisions, and methods that all reach that limit may still differ on the barrier. Tunnelling, other conformers and a weakly bound molecule's free gliding are left out, so the spread isn't the whole error. These are single steps on an ideal face, and not rates of growth.", "celsius": [250, 400, 550], "pressures_Pa": {"precursor": 10, "inhibitor": 100, "co-reactant": 100}}, "surfaces": {"Cu(111)": {"is": "bare Cu(111)", "work_function_eV": {"r²SCAN+rVV10": 4.93}}, "SiOCH": {"is": "methylated amorphous SiO₂ (a model of SiOCH), with 2.8 Si–CH₃ and 1.4 OH per nm²", "note": "This is one patch of 1.5 nm² of one glass, whose sites differ from each other and from other patches'. It has strained small rings, and hollows about 5 Å deep. Its methyls are all on top, where a real low-k film also has them inside, and often pores.", "slab's_band_edges_from_the_vacuum_eV": {"r²SCAN+rVV10": {"highest_filled": -7.73, "lowest_empty": -1.43}, "HSE06-D3(BJ)": {"highest_filled": -8.57, "lowest_empty": -1.24}}}}, "precursor_on_the_clean_surfaces": {"Cu(111)": {"cell": "0.88 nm², 64 atoms before the gas, 4×4 k-points and 510 eV", "doubts": ["Some of these results are doubtful; see the notes after them."], "whole_molecule": {"held_by": "2 bonds between its Si and the face's Cu and 6 bonds between its I and the face's Cu", "shortest_distances_Å": {"its Si to the face's Cu": 2.38, "its I to the face's Cu": 2.66}, "its_most_stretched_bond": "Si–I, by 22%", "bader_charge_of_the_bound_molecule_e": -0.34, "binding_energy_eV": {"r²SCAN+rVV10": -2.56, "rev-vdW-DF2": -2.02, "optB88-vdW": -1.96, "spread": "0.60 eV (23%)"}, "vibrations": "calculated", "desorption": {"log10_prefactor_per_second_at_400_C": 16.2, "log10_rate_constant_per_second": {"r²SCAN+rVV10": [-7.3, -2.0, 1.3], "rev-vdW-DF2": [-2.1, 2.0, 4.6], "optB88-vdW": [-1.4, 2.5, 5.0], "spread": [5.9, 4.5, 3.7]}}}, "fastest_reaction_by_r²SCAN+rVV10_at_400_C": {"equation": "SiH₂I₂ → SiH₂I* + I*", "doubts": ["Some of these results are doubtful; see the notes after them."], "sort": "scission of its Si–I bond", "bader_charge_of_the_gas's_atoms_at_its_end_e": -0.36, "reaction_energy_eV": {"r²SCAN+rVV10": -2.66, "rev-vdW-DF2": -2.06, "optB88-vdW": -1.99, "spread": "0.67 eV (25%)"}, "vibrations": "calculated", "notes_on_the_results": {"doubts": ["No barrier was found on the path to its product, so its rate is an upper limit."]}}, "other_reactions": [{"equation": "SiH₂I₂ → SiHI₂* + H*", "r²SCAN+rVV10": {"reaction_energy_eV": -1.69}}], "notes_on_the_results": {"doubts": ["The bound molecule has a bond far longer than in the gas (Si–I, by 22%), so it's only loosely called whole."]}}, "SiOCH": {"cell": "1.45 nm², 109 atoms before the gas, 1×1 k-points and 540 eV", "whole_molecule": {"held_by": "1 hydrogen bond between its I and the face's H", "shortest_distances_Å": {"its I to the face's H": 2.76}, "bader_charge_of_the_bound_molecule_e": 0.07, "binding_energy_eV": {"r²SCAN+rVV10": -0.56, "rev-vdW-DF2": -0.56, "optB88-vdW": -0.78, "HSE06-D3(BJ)": -0.85, "ωB97M-V": -0.65, "spread": "0.29 eV (52%)"}, "vibrations": "calculated", "desorption": {"log10_rate_constant_per_second": {"r²SCAN+rVV10": [12.6, "at once", "at once"], "rev-vdW-DF2": [12.7, "at once", "at once"], "optB88-vdW": [10.5, 11.9, 12.8], "HSE06-D3(BJ)": [9.9, 11.5, 12.4], "ωB97M-V": [11.8, 12.9, "at once"], "spread": [2.8, null, null]}}}, "fastest_reaction_by_r²SCAN+rVV10_at_400_C": {"equation": "O–H* + SiH₂I₂ → O–SiH₂I* + HI", "sort": "exchange of its I with the face's O–H", "lengths_at_its_top_Å": {"O–H, parting": 0.99, "Si–I, parting": 2.75, "H–I, forming": 2.36, "Si–O, forming": 1.87}, "reaction_energy_with_the_by_product_in_the_gas_eV": {"r²SCAN+rVV10": -0.52, "rev-vdW-DF2": -0.48, "optB88-vdW": -0.65, "HSE06-D3(BJ)": -0.6, "ωB97M-V": -0.62, "spread": "0.17 eV (33%)"}, "desorption_barrier_of_the_by_product_eV": {"r²SCAN+rVV10": 0.19, "rev-vdW-DF2": 0.16, "optB88-vdW": 0.23, "HSE06-D3(BJ)": 0.25, "ωB97M-V": 0.2, "spread": "0.09 eV (47%)"}, "vibrations": "calculated", "log10_prefactor_per_second_at_400_C": 11.1}, "other_reactions": [{"equation": "O–H* + SiH₂I₂ → O–SiHI₂* + H₂", "r²SCAN+rVV10": {"reaction_energy_with_the_by_product_in_the_gas_eV": -1.3}}]}}, "inhibitor_on_the_clean_surfaces": {"Cu(111)": {"cell": "0.88 nm², 64 atoms before the gas, 4×4 k-points and 510 eV", "whole_molecule": {"held_by": "1 bond between its N and the face's Cu", "shortest_distances_Å": {"its N to the face's Cu": 2.21}, "bader_charge_of_the_bound_molecule_e": 0.06, "binding_energy_eV": {"r²SCAN+rVV10": -1.18, "rev-vdW-DF2": -0.86, "optB88-vdW": -0.96, "spread": "0.32 eV (27%)"}, "vibrations": "calculated", "desorption": {"log10_prefactor_per_second_at_400_C": 16.9, "log10_rate_constant_per_second": {"r²SCAN+rVV10": [6.8, 9.1, 10.5], "rev-vdW-DF2": [9.8, 11.4, 12.4], "optB88-vdW": [8.9, 10.7, 11.8], "spread": [3.0, 2.3, 1.9]}}}, "fastest_reaction_by_r²SCAN+rVV10_at_400_C": {"equation": "aniline → NHPh* + H*, by N–H scission", "doubts": ["Some of these results are doubtful; see the notes after them."], "sort": "scission of its N–H bond", "lengths_at_its_top_Å": {"N–H, parting": 1.62}, "bader_charge_of_the_gas's_atoms_at_its_end_e": -0.78, "vibrations": "calculated", "log10_prefactor_per_second_at_400_C": 12.7, "notes_on_the_results": {"doubts": ["By r²SCAN+rVV10 at 400 °C its H could return within a second, so its rate holds only if that H is carried off.", "Its reaction energy is that of a lower form of the product, to which no way was calculated."]}}, "other_reactions": [{"equation": "aniline → C₆H₆N* + H*, by C–H scission"}]}, "SiOCH": {"cell": "1.45 nm², 109 atoms before the gas, 1×1 k-points and 540 eV", "whole_molecule": {"held_by": "1 hydrogen bond between its N and the face's H and 1 hydrogen bond between its H and the face's O", "shortest_distances_Å": {"its N to the face's H": 1.87, "its H to the face's O": 2.24}, "bader_charge_of_the_bound_molecule_e": 0.06, "binding_energy_eV": {"r²SCAN+rVV10": -0.93, "rev-vdW-DF2": -0.91, "optB88-vdW": -1.13, "HSE06-D3(BJ)": -1.05, "ωB97M-V": -0.98, "spread": "0.22 eV (24%)"}, "vibrations": "calculated", "desorption": {"log10_prefactor_per_second_at_400_C": 17.3, "log10_rate_constant_per_second": {"r²SCAN+rVV10": [9.7, 11.4, 12.5], "rev-vdW-DF2": [9.9, 11.6, 12.6], "optB88-vdW": [7.8, 9.9, 11.2], "HSE06-D3(BJ)": [8.5, 10.5, 11.7], "ωB97M-V": [9.2, 11.0, 12.2], "spread": [2.1, 1.7, 1.4]}}}, "fastest_reaction_by_r²SCAN+rVV10_at_400_C": {"equation": "OH* + aniline → NHPh* + H₂O", "sort": "condensation of its N–H with the face's O–H group", "lengths_at_its_top_Å": {"N–H, parting": 1.3, "Si–O, parting": 1.95, "H–O, forming": 1.21, "Si–N, forming": 1.84}, "reaction_energy_with_the_by_product_in_the_gas_eV": {"r²SCAN+rVV10": 0.24, "rev-vdW-DF2": 0.23, "optB88-vdW": 0.06, "HSE06-D3(BJ)": 0.08, "ωB97M-V": 0.11, "spread": "0.18 eV (75%)"}, "desorption_barrier_of_the_by_product_eV": {"r²SCAN+rVV10": 0.45, "rev-vdW-DF2": 0.4, "optB88-vdW": 0.45, "HSE06-D3(BJ)": 0.42, "ωB97M-V": 0.41, "spread": "0.05 eV (11%)"}, "vibrations": "calculated and estimated", "log10_prefactor_per_second_at_400_C": 11.9}, "other_reactions": [{"equation": "aniline → NHPh* + H*, by N–H scission, opening one of the face's Si–O bonds", "notes_on_the_results": {"doubts": ["At 400 °C its product mostly falls back."]}}]}}, "inhibitor_layers": {"Cu(111)": {"form": "a layer of C₆H₆N from aniline, held by N–Cu bonds (aniline → C₆H₆N* + ½ H₂)", "height_Å": 6.4, "bonds_to_the_face": {"N–Cu": {"for_each_molecule": 2.0, "mean_Å": 2.04}}, "share_of_the_face_hidden_from_above": 1.0, "widest_opening_from_above_Å": 0.1, "widest_opening_with_one_missing_Å": 1.8, "energy_of_adding_the_first_eV": {"r²SCAN+rVV10": -0.46, "rev-vdW-DF2": -0.1, "optB88-vdW": -0.18, "spread": "0.36 eV (78%)"}, "loss_by_NH₃": {"equation": "C₆H₆N* + NH₃ → aniline + NH₂*", "doubts": ["Some of these results are doubtful; see the notes after them."], "reaction_energy_with_the_by_product_in_the_gas_eV": {"r²SCAN+rVV10": 0.38, "rev-vdW-DF2": 0.26, "optB88-vdW": 0.44, "spread": "0.18 eV (47%)"}, "vibrations": "calculated", "log10_rate_per_molecule_per_second": {"r²SCAN+rVV10": [-3.5, -2.1, -1.1], "rev-vdW-DF2": [-3.8, -2.3, -1.3], "optB88-vdW": [-3.4, -2.0, -1.1], "spread": [0.4, 0.3, 0.2]}, "notes_on_the_results": {"doubts": ["The layer is crowded, in that its weakest molecule gains 0.6 eV less than a lone one in r²SCAN+rVV10. Any one molecule's loss can relieve that, so a fast loss may only thin the layer."]}}, "notes_on_the_results": {"doubts": ["At 200 °C, with the inhibitor at 100 Pa and what it gives off at 0.1 Pa, this layer's free energy is about 1.2 eV a cell above that of the clean face, by r²SCAN+rVV10 and a lone molecule's thermal terms. So it would fill only with more of the inhibitor, or less of that gas."]}}, "SiOCH": {"form": "a layer of C₆H₆N and H from aniline, held by N–Si bonds, in which each molecule has opened one of the face's own bonds (aniline → C₆H₆N* + H*)", "doubts": ["Some of these results are doubtful; see the notes after them."], "height_Å": 5.3, "bonds_to_the_face": {"N–Si": {"for_each_molecule": 1.0, "mean_Å": 1.73}}, "hydrogen_bonds": {"the face's O–H to its N": {"for_each_molecule": 0.2, "mean_Å": 1.81}}, "share_of_the_face_hidden_from_above": 0.88, "widest_opening_from_above_Å": 2.2, "widest_opening_with_one_missing_Å": 3.1, "face's_protons_left_in_the_cell": {"O–H": 8}, "energy_of_adding_the_first_eV": {"r²SCAN+rVV10": -0.95, "rev-vdW-DF2": -0.88, "optB88-vdW": -1.04, "HSE06-D3(BJ)": -1.04, "ωB97M-V": -0.98, "spread": "0.16 eV (17%)"}, "notes_on_the_results": {"doubts": ["By r²SCAN+rVV10 this form wouldn't be taken up in 100 s at 100 Pa and then stay for a second, between 100 and 300 °C, so the layer may not form.", "Its first molecule's energy is -0.95 eV in r²SCAN+rVV10, where the separate calculation of its reactions on the clean face gave -0.54, at another site or in another pose or cell.", "The layer with a hole lies 0.5 eV above the best packing of as many molecules, and one of its face's atoms is 3.3 Å from its place on the clean face. So the hole may be more reactive than a site that was never filled."]}}}, "precursor_on_a_full_layer": {"Cu(111)": {"note": "These take the layer as given, though r²SCAN+rVV10 doesn't show it to stay at 400 or 550 °C.", "cell": "1.48 nm², with 212 atoms in the slab and its layer, 2×2 k-points and a cutoff of 510 eV", "not_searched": ["The products of scission of its Si–H bond didn't keep their bonds as DFT relaxed them."], "whole_molecule": {"held_by": "no bond or hydrogen bond, going by distances", "shortest_distances_Å": {"its I to an inhibitor's H": 3.2}, "height_of_its_Si_above_the_undisturbed_layer's_highest_heavy_atom_Å": 3.0, "bader_charge_of_the_bound_molecule_e": 0.01, "binding_energy_eV": {"r²SCAN+rVV10": -0.3, "rev-vdW-DF2": -0.3, "optB88-vdW": -0.44, "spread": "0.14 eV (47%)"}, "vibrations": "estimated", "desorption": {"log10_rate_constant_per_second": {"r²SCAN+rVV10": ["at once", "at once", "at once"], "rev-vdW-DF2": ["at once", "at once", "at once"], "optB88-vdW": ["at once", "at once", "at once"]}}}}, "SiOCH": "It wasn't calculated, since this layer isn't shown to stay at any of these temperatures, by any of the methods."}, "precursor_on_a_layer_with_one_molecule_missing": {"Cu(111)": {"note": "These take the layer as given, though r²SCAN+rVV10 doesn't show it to stay at 400 or 550 °C.", "cell": "1.48 nm², with 199 atoms in the slab and its layer, 2×2 k-points and a cutoff of 510 eV", "whole_molecule": {"held_by": "no bond or hydrogen bond, going by distances", "shortest_distances_Å": {"its Si to an inhibitor's H": 3.0}, "height_of_its_Si_above_the_undisturbed_layer's_highest_heavy_atom_Å": 2.3, "bader_charge_of_the_bound_molecule_e": 0.0, "binding_energy_eV": {"r²SCAN+rVV10": -0.37, "rev-vdW-DF2": -0.36, "optB88-vdW": -0.52, "spread": "0.16 eV (43%)"}, "vibrations": "estimated", "desorption": {"log10_rate_constant_per_second": {"r²SCAN+rVV10": ["at once", "at once", "at once"], "rev-vdW-DF2": ["at once", "at once", "at once"], "optB88-vdW": ["at once", "at once", "at once"]}}}}, "SiOCH": "It wasn't calculated, since this layer isn't shown to stay at any of these temperatures, by any of the methods."}, "comparison": {"about": "These are calculated steps on ideal slabs, and no forecast of whether or where a film grows, even where the methods agree. A rule that we built on such steps called 22 of 50 published cases of selective deposition rightly (44%), where always saying “no selectivity” gets 25. What follows comes from the same states as the rates above. The precursor's uptake is how often an empty site gains it for at least a second. Where the bound molecule stays that long, every collision is assumed to count, less any that a calculated saddle before that state turns back. Otherwise it's the collisions times the chance of its likeliest reaction that leaves its central atom there. It has a range where a product can fall back or carry that atom off, or where the whole molecule, if it ignored its neighbours, would fill most sites but leaves within a second, as the further step that uses that state up takes a second or no time. Where r²SCAN+rVV10 has a by-product leave within that second, its calculated exit is the further step, and gives no range. By our own criterion the inhibitor stays where a lone molecule takes the layer's form within 100 s at 100 Pa, and then can't return to the gas within a second. A form that loses an H to a metal, or an acidic one to a bare metallic nitride's N or a metal's adsorbed O (whose hop to the metal is assumed), stays instead unless it's over 0.2 eV uphill in free energy, with that H adsorbed or gone as H₂ at 0.1 Pa, and always where we lack the H's energy. The layer is then taken to be complete, unless heat removes one of its molecules, or takes one over the top of a scission on a metal (other than a β hydrogen's), within a second, which may only thin it, and the precursor then has no rate. Nor has it where a form that wouldn't last crosses such a top, or loses one of two fragments other than H, sooner than it returns to the gas. Otherwise, where no form stays the surface is taken to be clean, though a few molecules may still break there, and where only another form does, whose layer wasn't calculated, the precursor has no rate. A layer is full by our own cut-off on what a further molecule gains, and a missing molecule's site is as it was before the inhibitor came. Further bonds, cross-links and reactions of a molecule's leftover ligands are left out, and only a few sorts of loss were searched. A form that has given off a by-product is assumed not to return, though on a hydroxylated oxide it might, by taking a neighbouring OH's proton.", "the_inhibitor's_fate": {"Cu(111)": {"note": "These leave out its decomposition, which has no calculated rate.", "r²SCAN+rVV10": ["stays only if its by-product can't return", "doesn't stay", "doesn't stay"], "rev-vdW-DF2": ["doesn't stay", "doesn't stay", "doesn't stay"], "optB88-vdW": ["doesn't stay", "doesn't stay", "doesn't stay"]}, "SiOCH": {"r²SCAN+rVV10": ["doesn't stay by the paths that were found", "doesn't stay", "doesn't stay"], "rev-vdW-DF2": ["doesn't stay by the paths that were found", "doesn't stay", "doesn't stay"], "optB88-vdW": ["doesn't stay by the paths that were found", "doesn't stay", "doesn't stay"], "HSE06-D3(BJ)": ["doesn't stay by the paths that were found", "doesn't stay", "doesn't stay"], "ωB97M-V": ["doesn't stay by the paths that were found", "doesn't stay", "doesn't stay"]}}, "log10_of_the_precursor's_uptake_on_Cu(111)_over_that_on_SiOCH": {"without the inhibitor": {"r²SCAN+rVV10": [9.4, 8.5, 8.0], "rev-vdW-DF2": [10.0, 9.0, 8.4], "optB88-vdW": [8.3, 7.7, 7.3], "spread": [1.7, 1.3, 1.1]}}, "at_400_C": {"the inhibitor": "By r²SCAN+rVV10, on Cu(111) the inhibitor doesn't stay, and on SiOCH it doesn't stay.", "without the inhibitor": "By r²SCAN+rVV10, on Cu(111) the precursor binds by 2.6 eV and stays, and is assumed to be taken up at every collision, which is an upper limit, as any barrier on its way in is left out. On Cu(111) its bound state already has a bond far longer than in the gas, and so is partly reacted. On SiOCH the precursor is taken up by reacting (O–H* + SiH₂I₂ → O–SiH₂I* + HI), at about 10^-4 s⁻¹. Its calculated uptake is at least tenfold faster on Cu(111) by all 3 methods."}}, "run_times": {"about": "Measured hours of all the calculations that this pair draws on, most of which other records share. A card is a GPU.", "programs": ["dft", "dft", "PET-MAD-S 1.6.0", "dft-python", "simple-dftd3 1.7"], "r²SCAN+rVV10": {"core_hours": 951.33}, "rev-vdW-DF2": {"core_hours": 174.7}, "optB88-vdW": {"core_hours": 189.04}, "HSE06-D3(BJ)": {"core_hours": 19.45, "card_hours": 0.08}, "ωB97M-V": {"core_hours": 25.98, "card_hours": 0.16}, "searches, and other runs": {"core_hours": 602.47, "card_hours": 0.23}}}